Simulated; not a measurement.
{"formula": "La3FeIn3Ge2", "space_group": "P-62m", "property": "magnetic ground state among collinear orders", "method": {"name": "r²SCAN", "program": "dft", "known_error": "On metals of V to Ni other than oxides and halides in our tests, it told rightly whether a magnet has a net moment or is an antiferromagnet in 82 of 96, made strong magnets' net moments 14% too large on average, and gave moments to 13 of 22 that have no magnetic order. Its competing phases and elements may have used any of our builds. Put on one zero, their energies agreed within 0.13 meV per atom in nine of ten, but about one magnetic run in fifty ended in another state."}, "notes": ["The moments are spins alone, and a site's is that within a sphere whose radius is about 0.4 of its atom's shortest bond.", "r²SCAN puts the magnetic metals Cr, Fe and Co too low in energy beside many of their compounds, so one that has been made can seem unstable, most of all where that element is among its competing phases.", "Plain r²SCAN's moments in the antiferromagnetic metals that we tested were about right where the measured ones are large, but 1 to 2 μB too high where those are about 2 μB or less. Plain r²SCAN also gives moments, small or large, to many metals that have no magnetic order."], "caution": "Some of these results are doubtful; see the notes after them.", "structure": {"cell": {"a": 7.591, "c": 4.469}, "sites": [["La", "3f", 0.4045, 0, 0], ["Fe", "1a", 0, 0, 0], ["In", "3g", 0.765, 0, 0.5], ["Ge", "2d", "1/3", "2/3", 0.5]], "relaxed_in": "r²SCAN", "starting_structure": "a calculated one from the Alexandria database"}, "values": {"magnetic_order": "antiferromagnetic", "kind_of_order_is_decided_in_this_method": true, "net_moment_μB_per_formula_unit": 0.0, "site_moments_μB": {"La": [0.07, -0.07, 0.04, -0.04], "Fe": [2.68, -2.68]}, "list_of_orders_from_another_structure_or_filling": [{"order": "the ground state's order (spins opposed in all of the Fe–Fe pairs at 4.46 Å and 2/3 at 7.61 Å)", "energy_meV_per_magnetic_atom": -213}, {"order": "spins opposed in all of the Fe–Fe pairs at 4.46 Å and none at 7.61 Å", "energy_meV_per_magnetic_atom": -170}, {"order": "spins opposed in none of the Fe–Fe pairs at 4.46 Å and 2/3 at 7.61 Å", "energy_meV_per_magnetic_atom": -143}, {"order": "parallel spins", "energy_meV_per_magnetic_atom": 0}]}, "ground_state": {"method": "r²SCAN", "program": "dft", "energy_above_hull_meV_per_atom": 66}, "notes_on_the_results": {"notes": ["By their coarse meshes of k-points, the list's energies can be several meV off.", "Spins are opposed in all of the Fe–Fe pairs at 4.47 Å. The spins form alternating (101) layers, 3.7 Å apart.", "This is the lowest state found from five collinear starts. The list's distances and energies, per Fe, are from rougher runs with fewer k-points, on the structure to which parallel spins first relaxed. With the two compared states relaxed and with the full k-points, this state lies 58 meV per Fe below parallel spins. The list leaves out the state without moments, which lies at +524.", "Parallel spins gain 156 meV per Fe by a distortion that changes the crystal's symmetry, to which an opposed order led, and the comparison allows for that.", "In its magnetic order, a distortion shifts atoms by up to 0.02 Å, which is averaged out in the structure that is given.", "The list is from before parallel spins gained 156 meV per Fe, so its differences hold much of that gain, and aren't couplings of the spins."]}}